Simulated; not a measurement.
{"formula": "Al2SiO5", "space_group": "Pnma", "property": "spin–orbit splittings at the band edges", "method": {"name": "r²SCAN with spin–orbit coupling", "program": "dft", "known_error": "In our tests on 11 semiconductors with no atom heavier than tellurium, r²SCAN's split-off energies were typically 5% under the measured ones (in Carrier and Wei, arXiv:cond-mat/0403409), while its gaps are usually too narrow, and its spin splittings have had only one test against measurement (Sakano et al., arXiv:1205.3005)."}, "notes": ["The bands, and so the gap, were made self-consistent with spin–orbit coupling, with no atom moved.", "The crystal has an inversion, which with time reversal keeps every level twofold, so no band's spins are split.", "Coordinates of k are in the reciprocal axes of the conventional cell.", "The remaining notes are on the crystal's structure and ground state.", "The gap in r²SCAN is typically 20 to 30% too narrow, by our tests."], "values": {"r²SCAN_gap_without_the_coupling_eV": 5.96, "r²SCAN_gap_with_the_coupling_eV": 5.96, "valence_top_at": "near k = (0, 0.22, 0.32)", "conduction_bottom_at": "Γ", "valence_spin_splitting_meV": 0, "valence_spin_splitting_coefficient_α_eV_Å": 0, "conduction_spin_splitting_meV": 0, "conduction_spin_splitting_coefficient_α_eV_Å": 0}, "measured": ["Measured: band gap 9.1 eV (single crystal, XPS valence edge plus core-level electron energy loss onset)."], "structure": {"cell": {"a": 7.68, "b": 5.766, "c": 7.5}, "sites": [["Al", "4a", 0, 0, 0], ["Al", "4c", 0.1548, 0.25, 0.3574], ["Si", "4c", 0.3403, 0.25, 0.8464], ["O", "4c", 0.0018, 0.25, 0.5231], ["O", "4c", 0.0665, 0.25, 0.143], ["O", "4c", 0.4091, 0.25, 0.6399], ["O", "8d", 0.2227, 0.0142, 0.8743]], "relaxed_in": "r²SCAN", "starting_structure": "a measured one from the Crystallography Open Database"}, "ground_state": {"method": "r²SCAN", "program": "dft", "energy_above_hull_meV_per_atom": 0, "magnetic_order": "none"}, "notes_on_the_results": {"notes": ["Without the coupling, neither edge is a threefold level that lies clear of the other bands, so no split-off energy is given."]}, "run_times": {"this_property": ["r²SCAN+SOC single point with band energies (32 atoms, 36 k-points, with a search for the band edges): 9.2 min on 16 vCPUs (AMD EPYC)."]}}